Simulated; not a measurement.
{"formula": "CrMoF6", "space_group": "R-3", "property": "electric field gradients and quadrupole couplings", "method": {"name": "r²SCAN+U (U = 1 eV on Cr and 2.7 eV on Mo)", "program": "dft", "known_error": "In our tests on 74 crystals, none a known magnet or with a U, 83 quadrupole couplings lay typically 10% from the measured ones, but small ones can be far off, and in four salts with nearly degenerate d orbitals Fe's Mössbauer splittings were mostly 1.6 to 3 times too large."}, "notes": ["The gradients are for atoms at rest. Vzz is the tensor's principal value of largest size. A coupling is the size of eQVzz/h, for the isotope's tabulated quadrupole moment Q (Stone, IAEA, INDC(NDS)-0833, 2021).", "The gradients are those of the magnetic state, whose order, uneven filling of the orbitals or slight distortion can give a site a gradient or an asymmetry that the structure's symmetry forbids. Where it makes a site's atoms differ, the largest is given. An NQR line leaves out the hyperfine field of that order, which would split it.", "The remaining notes are on the crystal's structure and ground state.", "The gap in r²SCAN+U may be too narrow, but a U on Mo or W can also open a gap in a crystal that is really a metal.", "r²SCAN+U can choose the wrong magnetic order, or give one to a crystal that really has none."], "structure": {"cell": {"a": 5.067, "c": 13.883}, "sites": [["Cr", "3a", 0, 0, 0], ["Mo", "3b", 0, 0, 0.5], ["F", "18f", 0.0156, 0.3725, 0.7467]], "relaxed_in": "r²SCAN+U (U = 1 eV on Cr and 2.7 eV on Mo)", "starting_structure": "a calculated one from the Materials Project"}, "values": {"sites": {"Cr": {"Vzz_1e21_V_per_m2": -0.34, "asymmetry": 0.0, "Vzz_axis": "along c", "isotope": "53Cr", "quadrupole_coupling_size_MHz": 1.22, "highest_NQR_line_MHz": 0.608}, "Mo": {"Vzz_1e21_V_per_m2": -0.79, "asymmetry": 0.0, "isotope": "95Mo", "quadrupole_coupling_size_MHz": 0.421, "highest_NQR_line_MHz": 0.126}, "F": {"Vzz_1e21_V_per_m2": 12.0, "asymmetry": 0.29}}}, "ground_state": {"method": "r²SCAN+U", "program": "dft", "energy_above_hull_meV_per_atom": 0, "magnetic_order": "ferrimagnetic"}, "notes_on_the_results": {"notes": ["By Löwdin's projections, Cr's d orbitals hold 4.02 electrons, and dxy + dx²−y² − (dxz + dyz)/2 − dz² is 0.00, with z along the axis of Vzz. These counts move charge from anions to cations, so they compare only between sites with like neighbours, and to about 0.03 electron. A positive imbalance makes Vzz more positive, but uneven p orbitals, which aren't counted, often outweigh it."]}, "run_times": {"this_property": ["r²SCAN+U single point with electric field gradients (8 atoms, 8×8×8 k-mesh, spin-polarised): 33 s on 4 vCPUs (AMD EPYC).", "r²SCAN+U single point (8 atoms, 8×8×8 k-mesh, spin-polarised): 33 s on 4 vCPUs (AMD EPYC).", "Together these used 4.4 vCPU-minutes."]}}